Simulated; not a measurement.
{"material": "amorphous Zr₇₃La₂₇ oxide", "family": "amorphous high-κ oxides", "design": {"base": "Zr", "second": "La", "second_percent": 27, "third": null, "third_percent": 0, "fourth": null, "fourth_percent": 0, "nitrogen": 0}, "nominal_atomic_percent": {"La": 9.42, "O": 65.1, "Zr": 25.48}, "method": "The learned potential PET-MAD-S 1.6 cooled 6 melts of about 102 atoms (starting temperature 4000 to 4500 K) at 89 to 99 K/ps, with its pressure corrected to DFT's, to 45% of their starting temperature, and then to 300 K in a few ps. r²SCAN+rVV10 then relaxed each glass's atoms and volume at 0 K. Springs kept the hot anions from pairing. So fast a quench leaves more disorder than a real glass has, and the composition may really crystallise or unmix. VASP then calculated the cells in r²SCAN+rVV10 at one k-point, without spin. A cell counts as relaxed if no force is over 0.15 eV/Å. A learned potential proposes how the ions follow a strain or a field, and directions in which it slides are pinned. That can leave one cell's modulus a fifth too high. The moduli are Voigt's averages, an upper bound. Neighbours are counted within 1.32 times the cation's usual distance to its three nearest anions, and their means are over the cations. The mean bond length averages each kind of bond's median. The formation energy is from the elements' crystals and molecules, whose runs had their own cutoff and k-meshes, with no correction. The electrons' responses are plain r²SCAN's. The spectrum is of independent electrons on a finer mesh, with the empty bands raised by HSE06's shift. Tauc's line is fitted where α is 30,000 to 200,000 per cm, and no gap is given where it ends well below the cells' lowest transitions. The index is at 633 nm, from ε∞ in a finite field, with that spectrum's dispersion.", "check_against_measurements": {"summary": "Against measurements on dense films and bulk glasses of oxides and oxynitrides, this method's mean error, and its root-mean-square error in a change, were: density 1% low and 5% (45 cases); Young's modulus 18% low and 21% (29 cases); index 1% high and 3% (34 cases); dielectric constant κ 3% low and 37% (76 cases); Tauc gap 13% low and 23% (31 cases, and 1 with no value). Over amorphous materials of all sorts, they were 1% high and 2% for 50 bond lengths, and 1% high and 13% for 53 coordination numbers. No formation energy or thermal conductivity was compared.", "properties": {"density": {"bar": "met", "least_change_taken_as_resolved": "12%"}, "Young's modulus": {"bar": "missed, with an error in a change of 21% (23% among films), against a bar of 11% and 64% for predicting no change", "least_change_taken_as_resolved": "26%"}, "refractive index": {"bar": "missed, with an error in a change of 4.1% among films, against a bar of 3.5% and 19% for predicting no change", "least_change_taken_as_resolved": "7%"}, "dielectric constant κ": {"bar": "missed, with an error in a change of 37% (45% among films), against a bar of 15% and 90% for predicting no change", "least_change_taken_as_resolved": "57%"}, "Tauc gap": {"bar": "missed, with an error in a change of 23%, against a bar of 9% and 39% for predicting no change", "least_change_taken_as_resolved": "26%"}, "mean bond length": {"bar": "missed, with an error in a change of 2.7% among films, against a bar of 2% and 22% for predicting no change", "least_change_taken_as_resolved": "4%"}, "mean coordination number": {"bar": "missed, with an error in a change of 13% (15% among films), against a bar of 10% and 69% for predicting no change", "least_change_taken_as_resolved": "17%"}}}, "known_limit": "In the comparison with measurements, five of nine films with much La or Zr had a calculated κ of 1.6 to 1.8 times the measured one, though two of LaLuO₃ had a third too little. So a rise in κ that comes from adding either may not be real.", "density_g_per_cm3": {"mean": 5.693, "standard_error": 0.013, "cells": 6}, "youngs_modulus_gpa": {"mean": 115.869, "standard_error": 2.96, "cells": 6}, "refractive_index": {"mean": 2.143, "standard_error": 0.003, "cells": 4}, "static_dielectric_constant": {"mean": 24.324, "standard_error": 0.698, "cells": 4}, "tauc_gap_ev": {"mean": 5.119, "standard_error": 0.014, "cells": 4}, "mean_coordination": {"mean": 6.577, "standard_error": 0.025, "cells": 6}, "mean_bond_length_angstrom": {"mean": 2.244, "standard_error": 0.005, "cells": 6}, "formation_energy_ev_per_atom": {"mean": -3.7, "standard_error": 0.006, "cells": 6}, "reuss_lower_bound_on_youngs_modulus_gpa": 105.907, "neighbours": {"La": {"O": {"number": 7.5, "median_distance_angstrom": 2.518}}, "O": {"La": {"number": 1.096, "median_distance_angstrom": 2.518}, "Zr": {"number": 2.433, "median_distance_angstrom": 2.12}}, "Zr": {"O": {"number": 6.232, "median_distance_angstrom": 2.12}}}, "spectrum": {"note": "Near and below the gap it includes the defect states that so fast a quench leaves.", "photon_energy_ev": [4.1, 4.6, 5.1, 5.6, 6.1, 6.6, 7.1, 7.6, 8.1], "epsilon_2": [0.0, 0.0, 0.039, 0.429, 1.655, 3.518, 5.027, 5.649, 5.612]}, "notes_on_the_results": {"remarks": ["HSE06's highest filled and lowest empty levels at Γ, which may be a defect's, lie 4.80, 5.02, 4.91, 4.84 eV apart in the cells. It puts the six levels on each side of the gap 1.10 eV further apart, on average, than r²SCAN does.", "Tauc's line is fitted to the cells' mean r²SCAN spectrum of independent electrons, raised by that much, where α is 30,000 to 200,000 cm⁻¹. α first reaches 10,000 cm⁻¹ at 5.25 eV and 100,000 cm⁻¹ at 5.85 eV.", "The cells' own indices are 2.140, 2.141, 2.141, 2.152, and those cells' mean density is 5.688 g/cm³."]}, "run_times": ["melt and quench on the learned potential PET-MAD-S 1.6 (with VASP's single points, to correct its pressure), 6 runs (98 to 103 atoms): 4,768 to 8,440 s each on 4 vCPUs (AMD EPYC, Intel Xeon).", "r²SCAN+rVV10 relaxation in VASP, 6 runs (98 to 103 atoms): 435 to 1,956 s each on 16 vCPUs (AMD EPYC, Intel Xeon).", "r²SCAN response to a field in VASP, 4 runs (98 to 103 atoms): 1,866 to 3,493 s each on 16 vCPUs (AMD EPYC, Intel Xeon).", "r²SCAN+rVV10 force constants in VASP, 4 runs (98 to 103 atoms): 763 to 2,408 s each on 16 vCPUs (AMD EPYC, Intel Xeon).", "r²SCAN+rVV10 elastic constants in VASP, 6 runs (98 to 103 atoms): 1,542 to 2,430 s each on 16 vCPUs (AMD EPYC).", "HSE06 levels in VASP, 4 runs (98 to 103 atoms): 338 to 695 s each on 16 vCPUs (AMD EPYC).", "r²SCAN optical spectrum in VASP, 4 runs (98 to 103 atoms): 948 to 1,513 s each on 16 vCPUs (AMD EPYC, Intel Xeon)."]}